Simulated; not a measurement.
{"formula": "CaLa5Ag4", "space_group": "P4/mmm", "property": "a calculation that gave no result", "of": {"calculation": "small strains"}, "method": {"name": "small strains, for the crystal as relaxed in r²SCAN", "program": "The DFT code for the ground state"}, "caution": "The crystal's structure or ground state is in some doubt; see the notes after the results.", "structure": {"cell": {"a": 3.815, "c": 21.028}, "sites": [["Ca", "1a", 0, 0, 0], ["La", "1d", 0.5, 0.5, 0.5], ["La", "2h", 0.5, 0.5, 0.1392], ["La", "2h", 0.5, 0.5, 0.3184], ["Ag", "2g", 0, 0, 0.2273], ["Ag", "2g", 0, 0, 0.4091]], "relaxed_in": "r²SCAN", "starting_structure": "a calculated one from the Alexandria database"}, "ground_state": {"method": "r²SCAN", "program": "dft", "energy_above_hull_meV_per_atom": 42, "magnetic_order": "ferromagnetic", "kind_of_order_is_decided_in_this_method": false}, "notes_on_the_results": {"notes": ["A strained cell's electrons did not reach self-consistency.", "The remaining notes are on the crystal's structure and ground state.", "The magnetic order is undecided, since a rougher run with opposed spins, which are slight within the atomic spheres, ended near or below parallel spins and wasn't followed up. DFT often gives a metal weak moments that the real one lacks, so this one's may not be real.", "In its magnetic order, a distortion shifts atoms by up to 0.05 Å, which is averaged out in the structure that is given."]}, "run_times": {"this_calculation": ["r²SCAN relaxation in a fixed cell for the elastic constants, 9 runs (20 atoms, 360 k-points, spin-polarised): from 6.7 min (4 steps) to 42 min (6 steps) on 16 vCPUs, summing to 2.5 h.", "r²SCAN single point for the elastic constants, with its SCF unconverged, 2 runs (20 atoms, 360 k-points, spin-polarised): 14 to 31 min each on 16 vCPUs (AMD EPYC).", "Together these used 52 vCPU-hours."]}}